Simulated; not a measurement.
{"step": "Si2H6* + F* → SiH3SiH2* + HF*", "covered_by": "F*, 24 in the cell, or 15.7 a nm²", "face": "TaSi₂(10-12)", "about": "Part of a network of reactions for the thermal atomic layer deposition of TaSi2 on itself. The slab was cut from the crystal at rev-vdW-DF2's lattice (a = 4.800, c = 6.586 Å), and is 7.6 Å thick, with its lowest 52% of atoms held and Si outermost. In rev-vdW-DF2 it had the lowest surface energy of 24 endings of 6 low-index faces that aren't polar, each in its smallest cell, at chemical potentials midway between those of the film's equilibria with its two neighbouring solids. In rev-vdW-DF2's tests of this slab with Cl, CO and an adatom, a finer k-mesh than the energies' moved an energy of adsorption by up to 0.009 eV (0.6%), a wider cell (where the site was the same) by 0.01 eV (0.7%), and more held layers by 0.06 eV (3.8%), where the percentages are of those energies' mean size.", "method": "Plane-wave PAW DFT in our DFT code. rev-vdW-DF2 made the structures and vibrations, from starts that learned potentials proposed, and r²SCAN+rVV10, optB88-vdW and RPBE are single points on those structures. optB88-vdW is close kin to rev-vdW-DF2, so their agreement shows little. RPBE has no dispersion, so it binds large fragments too weakly, to the slab and to each other. A star marks what is adsorbed. Energies are electronic, with no zero-point energy unless they say so. PET-MAD ran with D3 dispersion. The slab is Ta27Si60, with its lowest 45 atoms held, in a cell of 1.53 nm² by 27.5 Å, with a dipole correction. Its k-mesh is 2×2 shifted for structures and 3×3 shifted for energies, which are extrapolated from a Gaussian smearing of 0.2 eV. Each energy had a search for lower electronic states. rev-vdW-DF2's also tested for a magnet, and the other methods have spin only where it found one. In a bond or a structure the slab's atoms are marked (s) and the layer's (l), and z is from the slab's highest atom under the layer alone. Atoms count as bonded within 1.22 times the sum of their covalent radii plus 0.1 Å, and hollows of different stacking aren't told apart. Wavenumbers are with the slab held still, so by the reduced mass the stretch of a bond to one of its atoms is too low, by up to about half where that atom is much the lighter. The layer is held still too, so the stretch of a heavy atom's bond to one of its light atoms can be several times too low. The layer's copies are spectators, and whatever the equation names is added to them. Every structure has that same count, which stay whole on the slab but are arranged anew, and its energy is taken against the layer alone, as its own search arranged it, which needn't be the lowest way. What is added can squeeze the spectators into the rest of a small cell, which can cost more than on a wide face at this coverage. Only a metal atom that is added, bare or in a complex, may bond to spectators, and not if one of its ligands is their like. Any other bond to one counts as another species, and so as another step. Whether such a layer would form, or last at a process's temperature, isn't tested here. Each reactant and product is at its lowest found, in a cell of its own with the whole layer. But Si2H6* was sought by landing the free molecule, so a lower form may lie behind a barrier. A path may pass through such a form, and the values still count from the given one.", "the_layer_alone_in_rev-vdW-DF2": {"copies_by_their_bonds": {"F to 1 Si": 12, "F to 1 Si and 1 Ta": 11, "F to 2 Si": 1}, "it_rebuilds_the_face": "It moves atoms of the slab by up to about 1.8 Å."}, "search": "The learned potential PET-MAD began 18 scans and 40 guesses with the bonds half made, tried tops in 112 further arrangements of the spectators, and refined the lowest. A further search put DFT's top on the clean face among the spectators. DFT tried only the lowest few paths, and a lower one may exist. Moves between sites, of the spectators too, are taken to be faster than the step.", "known_errors": ["Against 15 barriers of small molecules on Ru, Rh, Ir and NiAl, derived from measurements (three are those of functionals that match molecular beams, one of them RPBE), the mean absolute error was 0.41 eV (46% of the mean size) in rev-vdW-DF2, 0.50 (55%) in r²SCAN+rVV10, 0.35 (39%) in optB88-vdW and 0.16 (18%) in RPBE. On average rev-vdW-DF2 put the 7 from the gas 0.56 eV (77%) too low, the 5 splittings on the surface 0.29 eV (31%) too low and the 3 recombinations 0.28 eV (22%) too high. In rev-vdW-DF2, 29 differences between them of over 0.2 eV (0.87 on average) were 58% off, and 86% had the right sign. So rev-vdW-DF2 missed our pass mark (0.2 eV and 25%, with differences under 50% off and 85% right in sign). RPBE met it. Trends between faces are barely tested. No measured case had a halogen, a precursor or a large ligand, or was on Mo or a silicide.", "That check is of clean faces. Among spectators only two values were checked, water's binding among O on Ru and CO's barrier to burning among O on Rh (with 0.44 of a layer, against the measured 0.5), and the mean absolute error was 0.18 eV (20% of the mean size) in rev-vdW-DF2, 0.33 (37%) in r²SCAN+rVV10, 0.18 (21%) in optB88-vdW and 0.27 (30%) in RPBE. These are too few for a pass.", "A lower arrangement may exist. A fragment that is no step's reactant has seldom had such a start.", "Of 161 random states and tops on covered faces, a search twice as long from another seed found one lower by over 0.1 eV for 29 (18%), by 1.12 eV at most, and only a higher one for 25. It found one for 1 of the 2 that had none.", "In 14 random cases with no spin in the narrower cells, VASP's r²SCAN+rVV10 gave the saddles' heights over their two ends within 0.008 eV of this program's on average (1.0% of their mean size), and 0.04 eV at worst."], "outcome": "The top is a saddle that was converged on DFT's forces, with a negative curvature along its mode. DFT relaxations from its two sides gave the structures before and after it. Those could stop at 0.05 eV/Å, so either may be a shelf and no true minimum.", "top_above_the_reactants_eV": {"covered": {"r²SCAN+rVV10": 3.07, "optB88-vdW": 3.13, "RPBE": 3.16}}, "top_above_the_products_eV": {"covered": {"r²SCAN+rVV10": 1.31, "optB88-vdW": 1.65, "RPBE": 1.93}, "clean": {"r²SCAN+rVV10": 1.53, "optB88-vdW": 1.01}}, "reaction_energy_eV": {"covered": {"r²SCAN+rVV10": 1.77, "optB88-vdW": 1.48, "RPBE": 1.24, "signs": "agree"}}, "rise_of_the_top_from_the_clean_face_eV": {"r²SCAN+rVV10": 0.65, "optB88-vdW": 0.92, "RPBE": 1.19, "signs": "agree"}, "rates": {"about": "By transition-state theory, at kT/h over the highest in free energy of the top and the two sides, with no tunnelling, diffusion or count of equivalent paths. Where two fragments meet, a constant is per site, and is to be multiplied by both coverages. The adsorbate's atoms vibrate harmonically on a rigid slab, with imaginary modes and those under 50 cm⁻¹ raised to that, which understates the entropy of what is loosely bound. They leave out the layer's own vibrations and the entropy of its arrangements.", "°C": [200, 300, 400], "forward": {"rev-vdW-DF2_zero_point_change_to_the_top_eV": -0.11, "rev-vdW-DF2_prefactor_over_the_top_at_300_°C_per_s": "6.3e+12", "log10_rate_constant_per_s": {"rev-vdW-DF2": [-16.7, -11.5, -7.8], "r²SCAN+rVV10": [-18.8, -13.2, -9.3], "optB88-vdW": [-19.4, -13.7, -9.7], "RPBE": [-19.8, -14.0, -10.0], "range": [3.1, 2.5, 2.2], "range_without_RPBE": [2.7, 2.2, 1.9]}}, "backward": {"rev-vdW-DF2_zero_point_change_to_the_top_eV": -0.15, "rev-vdW-DF2_prefactor_over_the_top_at_300_°C_per_s": "5.2e+11", "log10_rate_constant_per_s": {"rev-vdW-DF2": [-2.7, -0.2, 1.5], "r²SCAN+rVV10": [-0.6, 1.5, 3.0], "optB88-vdW": [-4.3, -1.5, 0.4], "RPBE": [-7.2, -3.9, -1.6], "range": [6.6, 5.4, 4.6], "range_without_RPBE": [3.7, 3.0, 2.6]}}}, "in_rev-vdW-DF2": {"apart": {"Si2H6*": "H to 1 Si", "F*": "F to 1 Si", "HF*": "no bond to the slab", "SiH3SiH2*": "Si to 1 Si"}, "along_the_path": {"before": {"eV_against_the_top_on_the_structures_mesh": -1.56, "parting_Si5–H8_Å": 1.53, "forming_H8–F9_Å": 3.31, "bonded": "F to 1 Si and 1 Ta"}, "top": {"eV_against_the_top_on_the_structures_mesh": 0.0, "parting_Si5–H8_Å": 1.87, "forming_H8–F9_Å": 1.19, "bonded": "Si to 1 Si; F to 1 Ta"}, "after": {"eV_against_the_top_on_the_structures_mesh": -0.46, "parting_Si5–H8_Å": 3.44, "forming_H8–F9_Å": 1.01, "bonded": "Si to 1 Si; F to 1 Ta"}}, "at_the_top": {"bonds_to_the_slab_Å": {"Si5–Si(s)": [2.56], "F9–Ta(s)": [2.21]}, "own_bonds_Å": {"Si1–H2": 1.49, "Si1–H3": 1.48, "Si1–H4": 1.49, "Si1–Si5": 2.36, "Si5–H6": 1.49, "Si5–H7": 1.49, "Si5–H8": 1.87, "H8–F9": 1.19}, "bader_charge_e": -0.14, "bader_charges_e": {"Si1": 2.15, "H2": -0.63, "H3": -0.61, "H4": -0.62, "Si5": 1.25, "H6": -0.6, "H7": -0.59, "H8": 0.21, "F9": -0.69}, "work_function_eV": {"the_layer_alone": 6.06, "with_it": 5.62}, "wavenumbers_cm-1": "795i 53 75 92 108 134 152 189 301 354 397 418 467 488 649 690 768 817 892 908 914 935 2149 2156 2191 2195 2235", "to_the_nearest_spectators_Å": ["H6–F(l) 2.49", "H3–F(l) 2.51", "F9–F(l) 2.57"]}}, "notes": ["Si2H6* is bound differently on the clean face (Si to 1 Si and 2 Ta; H to 1 Ta; Si to 1 Si and 1 Ta; H to 1 Si), so the two faces' values are of unlike states."], "doubts": ["Some of these results are doubtful; see the notes after them."], "notes_on_the_results": {"doubts": ["Si2H6*, with the layer, moves an atom of the slab by about 1.82 Å, so it doesn't simply lie on the face as that was cut.", "On PET-MAD 29 of 112 starts of Si2H6* broke up, so it may split where it reaches the slab, as most of those starts put it in a ready hole in the layer. Its state is only the lowest that stayed whole.", "On PET-MAD 13 of 40 starts of Si2H6* on the clean face broke up, so it may split as it lands. Its state is only the lowest that stayed whole.", "F*, with the layer, moves an atom of the slab by about 1.83 Å, so it doesn't simply lie on the face as that was cut.", "HF*, with the layer, moves an atom of the slab by about 1.97 Å, so it doesn't simply lie on the face as that was cut.", "SiH3SiH2*, with the layer, moves an atom of the slab by about 2.37 Å, so it doesn't simply lie on the face as that was cut.", "In rev-vdW-DF2 3 of 6 starts of SiH3SiH2* didn't stay as they were. The lowest of those became SiH2SiH* + 2 H*, 0.27 eV above the given state, which may be short-lived.", "The top, with the layer, moves an atom of the slab by about 2.24 Å, so it doesn't simply lie on the face as that was cut."]}, "run_times": ["a search for a fragment's layers with the learned potential PET-MAD (123 atoms): 4,101 s on 16 vCPUs (AMD EPYC).", "anneals by molecular dynamics, and relaxations with a learned potential, and not DFT (111 atoms): 147 s on one shared H100.", "relaxations with a learned potential, and not DFT (111 atoms): 2 s on one shared H100.", "rev-vdW-DF2 relaxation of a slab in our DFT code, 5 runs (111 atoms): 88 to 609 s each on 16 vCPUs (AMD EPYC, Intel Xeon).", "rev-vdW-DF2 single point on a slab in our DFT code, with a search for lower electronic states, 6 runs (111 to 120 atoms): 43 to 1,222 s each on 16 vCPUs (AMD EPYC, Intel Xeon).", "a search for a fragment's poses with the learned potential PET-MAD (95 atoms): 487 s on 16 vCPUs (AMD EPYC).", "a search for a step's saddles with the learned potential PET-MAD, 3 runs (96 to 120 atoms): 1,976 to 4,436 s each on 16 vCPUs (AMD EPYC, Intel Xeon).", "a search for a fragment's poses among spectators with the learned potential PET-MAD (119 atoms): 2,524 s on 16 vCPUs (Intel Xeon).", "rev-vdW-DF2 search for a saddle and its ends in our DFT code, with the learned potential PET-MAD choosing the steps, 3 runs (120 atoms): 1,084 to 17,241 s each on 16 vCPUs (AMD EPYC, Intel Xeon).", "r²SCAN+rVV10 single point on a slab in our DFT code, with a search for lower electronic states, 3 runs (111 to 120 atoms): 464 to 655 s each on 16 vCPUs (Intel Xeon).", "optB88-vdW single point on a slab in our DFT code, with a search for lower electronic states, 3 runs (111 to 120 atoms): 72 to 229 s each on 16 vCPUs (AMD EPYC, Intel Xeon).", "RPBE single point on a slab in our DFT code, with a search for lower electronic states, 3 runs (111 to 120 atoms): 60 to 115 s each on 16 vCPUs (AMD EPYC, Intel Xeon).", "rev-vdW-DF2 relaxation of a held top in our DFT code, with the learned potential PET-MAD choosing the steps (120 atoms): 980 s on 16 vCPUs (Intel Xeon).", "rev-vdW-DF2 force constants of an adsorbate by finite differences in our DFT code, 2 runs (120 atoms): 634 to 1,886 s each on 16 vCPUs (Intel Xeon)."]}